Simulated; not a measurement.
{"formula": "YIr6Ge3Si", "space_group": "P-6m2", "property": "Mössbauer parameters", "of": {"nucleus": "193Ir"}, "method": {"name": "r²SCAN", "program": "dft", "known_error": "These runs use's own PAW data, which differ from the ground state's."}, "notes": ["Spin–orbit coupling is left out, which can move the gradients at and beside Ir. In our tests it moved some heavy elements' by next to nothing, and Bi's in Bi₂Se₃ by over half."], "values": {"sites": {"Ir1": {"isomer_shift_mm_per_s": -1.04, "quadrupole_splitting_mm_per_s": 2.43, "Vzz_1e21_V_per_m2": 15.4, "asymmetry": 0.37, "Vzz_axis": "at right angles to c"}, "Ir2": {"isomer_shift_mm_per_s": -0.74, "quadrupole_splitting_mm_per_s": 1.26, "Vzz_1e21_V_per_m2": 8.15, "asymmetry": 0.06, "Vzz_axis": "along c"}}, "mean_isomer_shift_mm_per_s": -0.89}, "structure": {"cell": {"a": 7.113, "c": 3.858}, "sites": [["Y", "1a", 0, 0, 0], ["Ir", "3j", 0.5303, 0.4697, 0], ["Ir", "3k", 0.2018, 0.7982, 0.5], ["Ge", "3k", 0.8058, 0.1942, 0.5], ["Si", "1c", "1/3", "2/3", 0]], "relaxed_in": "r²SCAN", "starting_structure": "a guess, made by putting other elements into another crystal's structure, and relaxing or resizing it with learned potentials"}, "ground_state": {"method": "r²SCAN", "program": "dft", "energy_above_hull_meV_per_atom": 0, "magnetic_order": "none"}, "notes_on_the_results": {"notes": ["The parameters are for atoms at rest. Velocities are for the γ ray of 73 keV. The splitting has the sign of eQVzz, for the ground level's tabulated quadrupole moment Q of +751 mb (Stone, IAEA, INDC(NDS)-0833, 2021). A site's number counts its element's sites in the structure's order.", "By Löwdin's projections in the DFT code, Ir1's d orbitals hold 8.07 electrons, and dxy + dx²−y² − (dxz + dyz)/2 − dz² is +0.05, with z along the axis of Vzz; Ir2's d orbitals hold 8.11 electrons, and dxy + dx²−y² − (dxz + dyz)/2 − dz² is −0.07, with z along the axis of Vzz. These counts move charge from anions to cations, so they compare only between sites with like neighbours, and to about 0.03 electron. A positive imbalance makes Vzz more positive, but uneven p orbitals, which aren't counted, often outweigh it.", "The isomer shift is against Ir metal, from the density at the nucleus by a straight line that is fitted to the measured shifts of 7 sites. So few sites make the known error itself unsure, and five of them are complex ions, which we calculated in salts of our own choice."]}, "run_times": {"this_property": ["r²SCAN single point with electric field gradients (11 atoms, 1,377 k-points): 66 s on 4 vCPUs (Intel Xeon).", "r²SCAN single point with electric field gradients on a coarser k-mesh as a check (11 atoms, 637 k-points): 25 s on 4 vCPUs (Intel Xeon).", "r²SCAN single point (11 atoms, 637 k-points): 34 s on 4 vCPUs (AMD EPYC).", "Together these used 8.3 vCPU-minutes."]}}